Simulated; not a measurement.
{"formula": "Y5Bi3", "space_group": "Pnma", "property": "relaxed structure and formation energy", "method": {"name": "r²SCAN+rVV10", "program": "dft", "known_error": "On compounds with a large volume per atom in our tests, it missed measured formation enthalpies by 0.06 eV per atom and volumes by 1.7% on average. Its competing phases and elements may have used one too. Put on one zero, their energies agreed within 0.13 meV per atom in nine of ten, but about one magnetic run in fifty ended in another state."}, "notes": ["A learned potential took the relaxation's first steps, and DFT finished it. No distortion of lower symmetry was looked for, except any that an order of spins or orbitals brings, so the crystal may be unstable against one.", "The values with spin–orbit coupling rest on a further run, with no atom moved and the spins started along c. All the others leave it out. In our tests on four compounds of Pb, formation energies lay 0.12 eV per atom below measured enthalpies on average without the coupling, and 0.03 below with it.", "The hull is built from a list of measured and predicted phases of these elements, in the same method. Most of those were relaxed by a learned potential and then loosely by DFT, which in a few left the potential's cell as it was.", "In our tests the cohesive energies of 22 transition metals missed by 0.4 eV per atom on average, and a compound carries its elements' errors in proportion.", "Without spin–orbit coupling, which lowers free atoms of Tl, Pb, Bi and Po, the cohesive energy is too high.", "The states at the Fermi level are averaged over about 0.1 eV.", "A label such as Y1 counts that element's sites, in the structure's order."], "caution": "Some of these results are doubtful; see the notes after them.", "structure": {"cell": {"a": 8.217, "b": 9.468, "c": 12.032}, "sites": [["Y", "4c", 0.026, 0.25, 0.0101], ["Y", "4c", 0.1859, 0.25, 0.2813], ["Y", "4c", 0.3536, 0.25, 0.7881], ["Y", "8d", 0.1928, 0.0615, 0.559], ["Bi", "4c", 0.4089, 0.25, 0.0435], ["Bi", "8d", 0.0654, 0.004, 0.8259]], "relaxed_in": "r²SCAN+rVV10", "before_relaxation": {"source": "a measured one from the Crystallography Open Database", "space_group": "Pnma", "cell": {"a": 8.19, "b": 9.42, "c": 11.975}, "sites": [["Y", "4c", 0.0274, 0.25, 0.0098], ["Y", "4c", 0.1854, 0.25, 0.2806], ["Y", "4c", 0.3542, 0.25, 0.7874], ["Y", "8d", 0.1934, 0.0607, 0.5596], ["Bi", "4c", 0.4111, 0.25, 0.0423], ["Bi", "8d", 0.0664, 0.003, 0.826]]}}, "values": {"formation_energy_eV_per_atom": -0.89, "energy_above_hull_meV_per_atom": 0, "cohesive_energy_eV_per_atom": 4.56, "band_gap_eV": 0.0, "states_at_fermi_level_per_eV_per_atom": 0.43, "unenhanced_sommerfeld_coefficient_mJ_per_K2_per_mol_of_atoms": 1.02, "density_g_per_cm3": 7.6, "volume_Å3_per_atom": 29.25, "magnetic_order": "antiferromagnetic", "kind_of_order_is_decided_in_this_method": true, "net_moment_μB_per_formula_unit": 0.0, "formation_energy_with_spin_orbit_eV_per_atom": -0.863, "band_gap_with_spin_orbit_eV": 0.0, "states_at_fermi_level_with_spin_orbit_per_eV_per_atom": 0.45, "dimensions_of_bonding": 3, "is_polar": false, "nearest_neighbours_Å": {"Y–Bi": 3.07}, "neighbours": {"Y1": "5 Bi (1 at 3.17, 2 at 3.20 and 2 at 3.23 Å) and 8 Y at 3.37 to 3.86 Å", "Y2": "6 Bi at 3.10 to 3.42 Å and 4 Y (1 at 3.52, 1 at 3.76 and 2 at 3.79 Å)", "Y3": "5 Bi (1 at 3.11, 2 at 3.21 and 2 at 3.35 Å) and 6 Y (2 at 3.54, 3 at 3.79 and 1 at 3.86 Å)", "Y4": "5 Bi at 3.07 to 3.49 Å and 7 Y at 3.37 to 3.79 Å", "Bi1": "8 Y at 3.07 to 3.40 Å [triangular dodecahedron]", "Bi2": "9 Y at 3.20 to 3.49 Å"}, "lowest_mixture_of_other_formulas": [{"formula": "Y2Bi", "space_group": "P4/nmm", "share_of_atoms": 0.75, "formation_energy_eV_per_atom": -0.79, "structure_is_from": "OQMD"}, {"formula": "YBi", "space_group": "Fm-3m", "share_of_atoms": 0.25, "formation_energy_eV_per_atom": -1.141, "structure_is_from": "the Materials Project"}], "energy_above_that_mixture_meV_per_atom": -12}, "measured": ["Measured at an unlisted temperature: a = 8.190 Å, b = 9.420 Å and c = 11.975 Å (Wang et al., Acta Crystallographica B 32, 1440, 1976; COD 2107306). The relaxed volume is 1.3% larger. In the measured cell, the relaxed fractional coordinates put every atom within 0.03 Å of its measured place.", "Measured: volume 28.87 Å³/atom (diffraction)."], "notes_on_the_results": {"notes": ["The formation energy is relative to hcp Y (ferromagnetic in r²SCAN+rVV10, unlike the real metal; the moments lower it by about 40 meV per atom) and rhombohedral Bi.", "Another structure of this formula, one built by analogy with a form of Tb₅Bi₃, in space group P6_3/mcm, lies 1 meV per atom above the crystal, which counts as a tie, and its volume is about 2% smaller.", "The relaxed crystal is itself among the listed phases, one from the Materials Project, and the Materials Project or the COD lists a sample in its space group.", "Only some starts reach its moments, and DFT often gives such a metal moments that the real one lacks, so this one's may not be real."]}, "run_times": {"relaxation_and_ground_state": ["The learned potential PET-MAD, first guess at the structure, which DFT may not use (32 atoms): 14 s on 4 vCPUs (AMD EPYC).", "r²SCAN+rVV10 single point, 19 runs: from 17 s (32 atoms, 36 k-points, light settings) to 6.0 min (64 atoms, 24 k-points, spin-polarised, light settings) on 16 vCPUs (AMD EPYC), summing to 30 min.", "r²SCAN+rVV10 relaxation, 3 runs (32 atoms): from 46 s (54 k-points, 5 steps) to 4.8 min (96 k-points, spin-polarised, 4 steps) on 16 vCPUs (AMD EPYC), summing to 8.6 min.", "r²SCAN+rVV10 single point with band energies (32 atoms, 96 k-points, bands at 100 k-points, spin-polarised): 3.9 min on 16 vCPUs (AMD EPYC).", "r²SCAN+rVV10 single point with density of states (32 atoms, 24 k-points, 192-point k-mesh for the density of states, spin-polarised): 94 s on 16 vCPUs (AMD EPYC).", "r²SCAN+rVV10+SOC single point with density of states (32 atoms, 24 k-points, 192-point k-mesh for the density of states): 47 min on 16 vCPUs (AMD EPYC).", "Together these used 24 vCPU-hours."]}}